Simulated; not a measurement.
{"formula": "Bi3Te2S", "space_group": "P-3m1", "property": "band gap", "method": {"name": "HSE06, without phonons or spin–orbit coupling, but for the values that name the coupling", "program": "dft"}, "notes": ["HSE06's band edges were sought on its k-mesh, at points where the ground state's bands lie at or near their edges, and where its own levels pointed to a narrower gap. So a place that symmetry doesn't fix is usually taken from those bands, and is only rough.", "The change that spin–orbit coupling makes to the gap is from HSE06 made self-consistent with it.", "Coordinates of k are in the reciprocal axes of the conventional cell.", "The remaining notes are on the crystal's structure and ground state.", "The ground state's two gaps alone don't show whether spin–orbit coupling has inverted the bands."], "caution": "Some of these results are doubtful; see the notes after them.", "values": {"band_gap_eV": 0.06, "gap_type": "indirect", "valence_top_at": "near k = (0.03, 0.02, 0.07)", "conduction_bottom_at": "Γ", "least_direct_gap_eV": 0.16, "least_direct_gap_at": "Γ", "band_gap_with_spin_orbit_eV": 0.05, "gap_type_with_spin_orbit": "direct, or nearly so", "least_direct_gap_with_spin_orbit_eV": 0.05}, "structure": {"cell": {"a": 4.318, "c": 24.027}, "sites": [["Bi", "2c", 0, 0, 0.1036], ["Bi", "2d", "1/3", "2/3", 0.2763], ["Bi", "2d", "1/3", "2/3", 0.5354], ["Te", "2c", 0, 0, 0.3502], ["Te", "2d", "1/3", "2/3", 0.8094], ["S", "2d", "1/3", "2/3", 0.0527]], "relaxed_in": "r²SCAN+rVV10", "starting_structure": "a calculated one from the Materials Project"}, "ground_state": {"method": "r²SCAN+rVV10", "program": "dft", "energy_above_hull_meV_per_atom": 53, "band_gap_eV": 0.0, "band_gap_with_spin_orbit_eV": 0.05, "magnetic_order": "none"}, "notes_on_the_results": {"notes": ["At their nearest, the two edges' k-points lie 0.07 Å⁻¹ apart.", "In so narrow a gap the coupling may have inverted the bands, which this calculation doesn't check.", "The remaining notes are on the crystal's structure and ground state.", "Another structure of this formula, one built by analogy with a form of Bi₃Te₂Se, in space group P-3m1 too but with its atoms arranged differently, lies 48 meV per atom below the crystal.", "The ground state's bands, in r²SCAN+rVV10, touch or overlap only slightly, and that functional can close a real gap."], "on_the_method": {"known_error": "In our tests on 27 semiconductors to which it gave under 1 eV, HSE06 missed the measured gap by 0.2 eV on average."}}, "run_times": {"this_property": ["HSE06 single point with band energies, 4 runs (12 atoms, bands at 4 k-points): from 43 s (16 k-points) to 5.6 min (98 k-points) on 16 vCPUs, summing to 11 min.", "HSE06+SOC single point with band energies, 7 runs (12 atoms, 98 k-points): from 68 min (bands at 3 k-points) to 5.6 h (bands at 15 k-points) on 16 vCPUs, summing to 30 h.", "Together these used 476 vCPU-hours."]}}